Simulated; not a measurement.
{"formula": "Cr9(PO4)8", "space_group": "P-1", "property": "electric field gradients and quadrupole couplings", "method": {"name": "r²SCAN+U (U = 1 eV on Cr)", "program": "dft", "known_error": "In our tests on 74 crystals, none a known magnet or with a U, 83 quadrupole couplings lay typically 10% from the measured ones, but small ones can be far off, and in four salts with nearly degenerate d orbitals Fe's Mössbauer splittings were mostly 1.6 to 3 times too large."}, "notes": ["The gradients are for atoms at rest. Vzz is the tensor's principal value of largest size. A coupling is the size of eQVzz/h, for the isotope's tabulated quadrupole moment Q (Stone, IAEA, INDC(NDS)-0833, 2021). A site's number counts its element's sites in the structure's order.", "The gradients are those of the magnetic state, whose order, uneven filling of the orbitals or slight distortion can give a site a gradient or an asymmetry that the structure's symmetry forbids. Where it makes a site's atoms differ, the largest is given. An NQR line leaves out the hyperfine field of that order, which would split it.", "The remaining notes are on the crystal's structure and ground state.", "r²SCAN+U can choose the wrong magnetic order, or give one to a crystal that really has none."], "caution": "Some of these results are doubtful; see the notes after them.", "values": {"sites": {"Cr1": {"Vzz_1e21_V_per_m2": -1.2, "asymmetry": 0.6, "isotope": "53Cr", "quadrupole_coupling_size_MHz": 4.34, "highest_NQR_line_MHz": 2.3}, "Cr2": {"Vzz_1e21_V_per_m2": -2.76, "asymmetry": 0.97, "isotope": "53Cr", "quadrupole_coupling_size_MHz": 10.0, "highest_NQR_line_MHz": 5.75}, "Cr3": {"Vzz_1e21_V_per_m2": -3.27, "asymmetry": 0.84, "isotope": "53Cr", "quadrupole_coupling_size_MHz": 11.9, "highest_NQR_line_MHz": 6.59}, "Cr4": {"Vzz_1e21_V_per_m2": 5.07, "asymmetry": 0.78, "isotope": "53Cr", "quadrupole_coupling_size_MHz": 18.4, "highest_NQR_line_MHz": 10.1}, "Cr5": {"Vzz_1e21_V_per_m2": -2.69, "asymmetry": 0.48, "isotope": "53Cr", "quadrupole_coupling_size_MHz": 9.76, "highest_NQR_line_MHz": 5.06}, "Cr6": {"Vzz_1e21_V_per_m2": 6.59, "asymmetry": 0.32, "isotope": "53Cr", "quadrupole_coupling_size_MHz": 23.9, "highest_NQR_line_MHz": 12.1}, "P1": {"Vzz_1e21_V_per_m2": 3.2, "asymmetry": 0.82}, "P2": {"Vzz_1e21_V_per_m2": 2.61, "asymmetry": 0.51}, "P3": {"Vzz_1e21_V_per_m2": -3.81, "asymmetry": 0.83}, "P4": {"Vzz_1e21_V_per_m2": -3.46, "asymmetry": 0.4}, "O1": {"Vzz_1e21_V_per_m2": 9.87, "asymmetry": 0.53, "Vzz_axis": "at 17° to its shortest bond (to P)", "isotope": "17O", "quadrupole_coupling_size_MHz": 6.11, "highest_NQR_line_MHz": 1.75}, "O2": {"Vzz_1e21_V_per_m2": 8.83, "asymmetry": 0.66, "Vzz_axis": "at 20° to its shortest bond (to P)", "isotope": "17O", "quadrupole_coupling_size_MHz": 5.47, "highest_NQR_line_MHz": 1.53}, "O3": {"Vzz_1e21_V_per_m2": 8.87, "asymmetry": 0.18, "Vzz_axis": "towards a neighbouring P", "isotope": "17O", "quadrupole_coupling_size_MHz": 5.49, "highest_NQR_line_MHz": 1.64}, "O4": {"Vzz_1e21_V_per_m2": -8.53, "asymmetry": 0.64, "Vzz_axis": "at 82° to its shortest bond (to P)", "isotope": "17O", "quadrupole_coupling_size_MHz": 5.28, "highest_NQR_line_MHz": 1.48}, "O5": {"Vzz_1e21_V_per_m2": 10.1, "asymmetry": 0.85, "Vzz_axis": "towards a neighbouring P", "isotope": "17O", "quadrupole_coupling_size_MHz": 6.23, "highest_NQR_line_MHz": 1.69}, "O6": {"Vzz_1e21_V_per_m2": 8.01, "asymmetry": 0.96, "Vzz_axis": "at 15° to its shortest bond (to P)", "isotope": "17O", "quadrupole_coupling_size_MHz": 4.96, "highest_NQR_line_MHz": 1.32}, "O7": {"Vzz_1e21_V_per_m2": 10.1, "asymmetry": 0.2, "Vzz_axis": "at 12° to its shortest bond (to P)", "isotope": "17O", "quadrupole_coupling_size_MHz": 6.27, "highest_NQR_line_MHz": 1.87}, "O8": {"Vzz_1e21_V_per_m2": 8.92, "asymmetry": 0.37, "Vzz_axis": "at 21° to its shortest bond (to P)", "isotope": "17O", "quadrupole_coupling_size_MHz": 5.52, "highest_NQR_line_MHz": 1.61}, "O9": {"Vzz_1e21_V_per_m2": 9.4, "asymmetry": 0.84, "Vzz_axis": "towards a neighbouring P", "isotope": "17O", "quadrupole_coupling_size_MHz": 5.82, "highest_NQR_line_MHz": 1.58}, "O10": {"Vzz_1e21_V_per_m2": -6.63, "asymmetry": 0.82, "Vzz_axis": "at 77° to its shortest bond (to P)", "isotope": "17O", "quadrupole_coupling_size_MHz": 4.1, "highest_NQR_line_MHz": 1.12}, "O11": {"Vzz_1e21_V_per_m2": 9.95, "asymmetry": 0.78, "Vzz_axis": "at 23° to its shortest bond (to P)", "isotope": "17O", "quadrupole_coupling_size_MHz": 6.16, "highest_NQR_line_MHz": 1.69}, "O12": {"Vzz_1e21_V_per_m2": -8.96, "asymmetry": 0.39, "Vzz_axis": "at 87° to its shortest bond (to P)", "isotope": "17O", "quadrupole_coupling_size_MHz": 5.55, "highest_NQR_line_MHz": 1.62}, "O13": {"Vzz_1e21_V_per_m2": 8.44, "asymmetry": 0.24, "Vzz_axis": "towards a neighbouring P", "isotope": "17O", "quadrupole_coupling_size_MHz": 5.23, "highest_NQR_line_MHz": 1.55}, "O14": {"Vzz_1e21_V_per_m2": -7.71, "asymmetry": 0.88, "Vzz_axis": "at 86° to its shortest bond (to P)", "isotope": "17O", "quadrupole_coupling_size_MHz": 4.77, "highest_NQR_line_MHz": 1.29}, "O15": {"Vzz_1e21_V_per_m2": -10.1, "asymmetry": 0.84, "Vzz_axis": "at 89° to its shortest bond (to P)", "isotope": "17O", "quadrupole_coupling_size_MHz": 6.26, "highest_NQR_line_MHz": 1.7}, "O16": {"Vzz_1e21_V_per_m2": 10.3, "asymmetry": 0.39, "Vzz_axis": "towards a neighbouring P", "isotope": "17O", "quadrupole_coupling_size_MHz": 6.38, "highest_NQR_line_MHz": 1.86}}}, "structure": {"cell": {"a": 8.519, "b": 8.714, "c": 9.091, "alpha": 103.54, "beta": 109.68, "gamma": 99.67}, "sites": [["Cr", "1a", 0, 0, 0], ["Cr", "1e", 0.5, 0.5, 0], ["Cr", "1f", 0.5, 0, 0.5], ["Cr", "2i", 0.1226, 0.2887, 0.5652], ["Cr", "2i", 0.2989, 0.6688, 0.532], ["Cr", "2i", 0.304, 0.8002, 0.0562], ["P", "2i", 0.0328, 0.6212, 0.7016], ["P", "2i", 0.1275, 0.9336, 0.338], ["P", "2i", 0.3866, 0.1658, 0.0987], ["P", "2i", 0.4735, 0.6637, 0.2752], ["O", "2i", 0.0522, 0.1486, 0.6795], ["O", "2i", 0.0776, 0.729, 0.8737], ["O", "2i", 0.0937, 0.4699, 0.7116], ["O", "2i", 0.1115, 0.7207, 0.6073], ["O", "2i", 0.1466, 0.9015, 0.1688], ["O", "2i", 0.1617, 0.4278, 0.4173], ["O", "2i", 0.1772, 0.1184, 0.4209], ["O", "2i", 0.2139, 0.2016, 0.074], ["O", "2i", 0.2641, 0.8614, 0.4419], ["O", "2i", 0.3297, 0.5721, 0.0985], ["O", "2i", 0.347, 0.9861, 0.9939], ["O", "2i", 0.3666, 0.3822, 0.7487], ["O", "2i", 0.449, 0.6187, 0.4155], ["O", "2i", 0.4842, 0.8461, 0.2855], ["O", "2i", 0.5017, 0.2775, 0.0342], ["O", "2i", 0.5001, 0.8124, 0.7228]], "relaxed_in": "r²SCAN+U (U = 1 eV on Cr)", "starting_structure": "a calculated one from the Materials Project"}, "ground_state": {"method": "r²SCAN+U", "program": "dft", "energy_above_hull_meV_per_atom": 115, "magnetic_order": "ferrimagnetic", "kind_of_order_is_decided_in_this_method": false}, "notes_on_the_results": {"notes": ["By Löwdin's projections, O15's p orbital along the axis of Vzz holds 1.85 electrons, and the two across it 1.62 each on average; O16's p orbital along the axis of Vzz holds 1.55 electrons, and the two across it 1.80 each on average; O7's p orbital along the axis of Vzz holds 1.55 electrons, and the two across it 1.79 each on average. These counts move charge from anions to cations, so they compare only between sites with like neighbours, and to about 0.03 electron. In our tests such counts followed large changes of a gradient, but not always those of about 10%.", "At Cr1, Cr2, Cr3, Cr4, Cr5, Cr6, P1, P2, P3 and P4, a coarser mesh of k-points may change the gradient by up to a quarter, or by 0.04 × 10²¹ V/m² where it is small.", "Where the asymmetry is near 1, Vzz's sign and axis say little.", "The remaining notes are on the crystal's structure and ground state.", "The magnetic order is undecided, since the lowest states are too close to rank with confidence.", "The electrons with a U may settle in several states, and this is the lowest that a search found in this cell.", "The ground state's Fermi level lies about 0.1 eV above a gap of about 0.5 eV, with 2 electrons between them for every 49 atoms, and less than 0.1 eV below a gap of about 0.4 eV, with 1 hole between them for every 49 atoms.", "The crystal comes out as a metal with its U, which suits insulators: a U favours moments, and an order of charges or orbitals that would open a gap can be missed."]}, "run_times": {"this_property": ["r²SCAN+U single point with electric field gradients, 2 runs (49 atoms, spin-polarised): 4.8 min (100 k-points) and 13 min (180 k-points) on 16 vCPUs (Intel Xeon).", "r²SCAN+U single point (49 atoms, 180 k-points, spin-polarised): 6.5 min on 32 vCPUs (Intel Xeon).", "Together these used 8.2 vCPU-hours."]}}